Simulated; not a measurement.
{"formula": "Ti2O3F", "space_group": "Pmn2_1", "property": "a calculation that gave no result", "of": {"calculation": "magnetocrystalline anisotropy", "settings": {"functional": "r2SCAN", "self-consistent": false}}, "method": {"name": "magnetocrystalline anisotropy, for the crystal as relaxed in r²SCAN+U (U = 1.4 eV on Ti)", "program": "dft"}, "notes": ["The remaining notes are on the crystal's structure and ground state.", "r²SCAN+U can choose the wrong magnetic order, or give one to a crystal that really has none.", "A U can give moments to a compound with one d electron that really has none, as it does the metal SrVO₃, and VO₂, whose ions really pair."], "caution": "The crystal's structure or ground state is in some doubt; see the notes after the results.", "structure": {"cell": {"a": 2.98, "b": 9.37, "c": 4.715}, "sites": [["Ti", "2a", 0, 0.1152, 0], ["Ti", "2a", 0, 0.6148, 0.0655], ["O", "2a", 0, 0.482, 0.7513], ["O", "2a", 0, 0.7767, 0.3349], ["O", "2a", 0, 0.9709, 0.7276], ["F", "2a", 0, 0.2726, 0.3399]], "relaxed_in": "r²SCAN+U (U = 1.4 eV on Ti)", "starting_structure": "a calculated one, made by putting other elements into a structure from the Materials Project or the Crystallography Open Database and relaxing it with the learned potential PET-OMat"}, "ground_state": {"method": "r²SCAN+U", "program": "dft", "energy_above_hull_meV_per_atom": 25, "magnetic_order": "ferromagnetic"}, "notes_on_the_results": {"notes": ["The anisotropy is not settled, since the spins' response to spin–orbit coupling could not be solved.", "The remaining notes are on the crystal's structure and ground state.", "The crystal comes out as a metal with its U, which suits insulators: a U favours moments, and an order of charges or orbitals that would open a gap can be missed."]}, "run_times": {"this_calculation": ["r²SCAN single point with force-theorem magnetic anisotropy, stopped by an error (12 atoms, 320 k-points, spin-polarised): 88 s on 16 vCPUs (AMD EPYC)."]}}